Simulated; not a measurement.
{"formula": "Ca2FeIrO6", "space_group": "P2_1/c", "property": "band gap", "method": {"name": "HSE06, without phonons or spin–orbit coupling", "program": "The DFT code (and the DFT code for the ground state's spin–orbit coupling)", "known_error": "In our tests on 44 magnetic insulators of 3d metals, HSE06 missed the measured gap, mostly an edge of absorption, by 0.7 eV on average, and was usually too wide."}, "notes": ["Whether the gap is direct is judged in the zone of the magnetic cell, which is twice as large as the crystal's primitive cell and folds its bands.", "Spin–orbit coupling, which is left out, may change this gap.", "An atomic sphere holds only a third to three quarters of a 4d or 5d ion's spin.", "The remaining notes are on the crystal's structure and ground state.", "The magnetic orders were compared without spin–orbit coupling, which is strong on Ir, and can change which is lowest.", "r²SCAN+U can choose the wrong magnetic order, or give one to a crystal that really has none."], "caution": "Some of these results are doubtful; see the notes after them.", "structure": {"cell": {"a": 5.367, "b": 5.506, "c": 9.41, "beta": 125.14}, "sites": [["Ca", "4e", 0.2594, 0.0543, 0.7477], ["Fe", "2a", 0, 0, 0], ["Ir", "2d", 0.5, 0, 0.5], ["O", "4e", 0.1614, 0.0254, 0.2498], ["O", "4e", 0.2492, 0.7035, 0.0475], ["O", "4e", 0.3536, 0.2107, 0.045]], "relaxed_in": "r²SCAN+U (U = 2.5 eV on Fe)", "starting_structure": "a calculated one from the Materials Project"}, "values": {"band_gap_eV": 1.32, "gap_type": "indirect", "least_direct_gap_eV": 1.44, "band_gap_with_spin_orbit_eV": null, "sizes_of_the_largest_moments_within_atomic_spheres_μB": {"Fe": 3.98, "Ir": 0.87, "O": 0.24}}, "ground_state": {"method": "r²SCAN+U", "program": "The DFT code, and the DFT code for spin–orbit coupling, in r²SCAN's locally collinear form", "energy_above_hull_meV_per_atom": 3, "band_gap_eV": 0.18, "band_gap_with_spin_orbit_eV": 0.19, "magnetic_order": "antiferromagnetic"}, "notes_on_the_results": {"notes": ["HSE06 can hold up moments and open a false gap in a compound of a 4d or 5d metal that is really a metal, as many ruthenates and molybdates are.", "HSE06 with spin–orbit coupling isn't set up here for magnets. The change that the coupling makes in r²SCAN+U would leave a gap of 1.31 eV, but what it does to this partly filled shell there needn't hold in HSE06.", "The remaining notes are on the crystal's structure and ground state.", "In its magnetic order, a distortion shifts atoms by up to 0.03 Å, which is averaged out in the structure that is given.", "That build's U acts on slightly different orbitals, and its runs started from the ground state's moments, but not from its filling of the orbitals. The two runs' gaps are 0.19 eV with the coupling and 0.20 eV without it. The gap with the coupling is given as it stands, so its difference from the ground state's own gap includes the change of PAW data. With the coupling, single spins ended up to 40° from their starting order and axis, so its changes include that.", "With spin–orbit coupling, Ir's spin density can point many ways within each atom, and r²SCAN has no unique form for that. The run with it takes the locally collinear form, which follows the spin's direction at each point. The gap and Ir's spin can depend strongly on that choice, and on the code. The projected form, which is the DFT code's default and takes only the spin along one axis, tends to give narrower gaps, and the multicollinear form wider ones. None is known to be the most accurate."]}, "run_times": {"this_property": ["HSE06 single point with band energies, 2 runs (40 atoms, 16 k-points, spin-polarised): 90 s (bands at 1 k-point) and 1.7 min (bands at 7 k-points) on 32 vCPUs (AMD EPYC)."]}}